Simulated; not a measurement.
{"formula": "Fr3WF8", "space_group": "I-42m", "property": "band gap", "method": {"name": "HSE06, without phonons or spin–orbit coupling", "program": "dft", "known_error": "In our one test on a magnet of a 4d or 5d metal HSE06's gap was about 2 eV wider than the measured one, and in 44 magnetic insulators of 3d metals it missed by 0.7 eV on average."}, "notes": ["The least direct gap is taken within one spin.", "Excitations within a partly filled d shell can absorb light far below this gap.", "Spin–orbit coupling, which is left out, may change this gap.", "An atomic sphere holds only a third to three quarters of a 4d or 5d ion's spin.", "Coordinates of k are in the reciprocal axes of the conventional cell.", "The remaining notes are on the crystal's structure and ground state.", "Nearly all the compounds of Fr from which the hull is built are copies of like elements' compounds, so a missing competing phase is likelier than usual.", "The gap in r²SCAN+U may be too narrow, but a U on Mo or W can also open a gap in a crystal that is really a metal.", "The magnetic orders were compared without spin–orbit coupling, which is strong on W, and can change which is lowest.", "r²SCAN+U can choose the wrong magnetic order, or give one to a crystal that really has none.", "A U can give moments to a compound with one d electron that really has none, as it does the metal SrVO₃, and VO₂, whose ions really pair."], "caution": "The crystal's structure or ground state is in some doubt; see the notes after the results.", "values": {"band_gap_eV": 3.32, "gap_type": "between opposite spins", "valence_top_at": "zone-boundary point k = (0.5, 0.5, 0.5)", "conduction_bottom_at": "zone-boundary point k = (0, 0, 1)", "least_direct_gap_eV": 3.64, "least_direct_gap_at": "Γ", "band_gap_with_spin_orbit_eV": null, "sizes_of_the_largest_moments_within_atomic_spheres_μB": {"W": 0.51}}, "structure": {"cell": {"a": 7.27, "c": 9.213}, "sites": [["Fr", "2a", 0, 0, 0], ["Fr", "4d", 0, 0.5, 0.25], ["W", "2b", 0, 0, 0.5], ["F", "8i", 0.1139, 0.1139, 0.3246], ["F", "8i", 0.1884, 0.1884, 0.5654]], "relaxed_in": "r²SCAN+U (U = 3 eV on W)", "starting_structure": "a guess, made by putting other elements into another crystal's structure, with its cell estimated from like compounds, by learned potentials and a fit to DFT's volumes"}, "ground_state": {"method": "r²SCAN+U", "program": "dft", "energy_above_hull_meV_per_atom": 0, "band_gap_eV": 3.51, "band_gap_with_spin_orbit_eV": 3.41, "magnetic_order": "ferromagnetic", "kind_of_order_is_decided_in_this_method": false}, "notes_on_the_results": {"notes": ["The valence top is in the majority spin, and the conduction bottom in the other.", "HSE06 with spin–orbit coupling isn't set up here for magnets. The change that the coupling makes in r²SCAN+U would leave a gap of 3.22 eV, but what it does to this partly filled shell there needn't hold in HSE06.", "The remaining notes are on the crystal's structure and ground state.", "The magnetic order is undecided, since the lowest states are too close to rank with confidence.", "The gap depends on the order: in r²SCAN+U and on the same k-points, another state, with opposed spins and no net moment, has a gap that is 0.12 eV wider."]}, "run_times": {"this_property": ["HSE06 single point with band energies, 2 runs (12 atoms, 3×3×3 k-mesh, bands at 4 k-points, spin-polarised): 24 to 30 s each on 32 vCPUs (Intel Xeon).", "PBEsol+U single point, 2 runs (12 atoms, 16 k-points, spin-polarised): 18 to 20 s each on 4 vCPUs (Intel Xeon).", "PBEsol+U search for the lowest filling of the orbitals (12 atoms, 16 k-points, spin-polarised, light settings): 16 s on 4 vCPUs (Intel Xeon).", "Together these used 32 vCPU-minutes."]}}